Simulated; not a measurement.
{"formula": "Rb3TaCl2F6", "space_group": "C2/m", "property": "relaxed structure and formation energy", "method": {"name": "r²SCAN", "program": "dft", "known_error": "On oxides and halides in our tests, it missed measured formation enthalpies by 0.07 eV per atom and volumes by 1% on average. Its competing phases and elements may have used any of our builds. Put on one zero, their energies agreed within 0.13 meV per atom in nine of ten, but about one magnetic run in fifty ended in another state."}, "notes": ["A learned potential took the relaxation's first steps, and DFT finished it. No distortion of lower symmetry was looked for, except any that an order of spins or orbitals brings, so the crystal may be unstable against one.", "The values with spin–orbit coupling rest on a further run, with no atom moved. All the others leave it out.", "The hull is built from a list of measured and predicted phases of these elements, in the same method. Most of those were relaxed by a learned potential and then loosely by DFT, which in a few left the potential's cell as it was.", "In our tests the cohesive energies of 22 transition metals missed by 0.4 eV per atom on average, and a compound carries its elements' errors in proportion.", "A label such as Rb1 counts that element's sites, in the structure's order.", "The formation energy is relative to bcc Rb, bcc Ta, Cl₂ molecules and F₂ molecules.", "Our list of phases has no other structure of this formula, so none was compared.", "The gap of a halide in r²SCAN is typically 25 to 35% too narrow, by our tests.", "With spin–orbit coupling a gap in r²SCAN is usually too narrow, so it needn't be nearer the real one than the gap without."], "values": {"formation_energy_eV_per_atom": -3.034, "energy_above_hull_meV_per_atom": 57, "cohesive_energy_eV_per_atom": 4.54, "band_gap_eV": 3.97, "gap_is_direct": true, "least_direct_gap_eV": 3.97, "density_g_per_cm3": 3.36, "volume_Å3_per_atom": 25.63, "magnetic_order": "none", "formation_energy_with_spin_orbit_eV_per_atom": -3.032, "band_gap_with_spin_orbit_eV": 3.84, "least_direct_gap_with_spin_orbit_eV": 3.84, "dimensions_of_bonding": 3, "is_polar": false, "nearest_neighbours_Å": {"Ta–F": 1.91, "Rb–F": 2.95, "Rb–Cl": 3.15}, "neighbours": {"Rb1": "4 F at 2.95 Å and 2 Cl at 3.15 Å", "Rb2": "2 F at 3.04 Å and 4 Cl (2 at 3.24 and 2 at 3.27 Å) [RbF₂Cl₄ octahedron, angles 73 to 107°]", "Ta": "6 F at 1.91 Å [TaF₆ octahedron]", "Cl": "5 Rb (1 at 3.15, 2 at 3.24 and 2 at 3.27 Å)", "F1": "1 Ta at 1.91 Å and 2 Rb at 3.04 Å", "F2": "1 Ta at 1.91 Å and 1 Rb at 2.95 Å"}, "shortest_distances_of_other_pairs_Å": {"Rb–Rb": 3.97}, "lowest_mixture_of_other_formulas": [{"formula": "RbTaF6", "space_group": "R-3", "share_of_atoms": 0.667, "formation_energy_eV_per_atom": -3.523, "structure_is_from": "OQMD"}, {"formula": "RbCl", "space_group": "Fm-3m", "share_of_atoms": 0.333, "formation_energy_eV_per_atom": -2.225, "structure_is_from": "the Materials Project"}], "energy_above_that_mixture_meV_per_atom": 57}, "structure": {"cell": {"a": 16.076, "b": 7.941, "c": 4.848, "beta": 83.73}, "sites": [["Rb", "2a", 0, 0, 0], ["Rb", "4f", 0.25, 0.25, 0.5], ["Ta", "2d", 0, 0.5, 0.5], ["Cl", "4i", 0.1951, 0, 1.0154], ["F", "4i", 0.3918, 0, 0.3692], ["F", "8j", 0.038, 0.3267, 0.245]], "relaxed_in": "r²SCAN", "before_relaxation": {"source": "a calculated one from the Alexandria database", "space_group": "C2/m", "cell": {"a": 16.197, "b": 8.013, "c": 4.92, "beta": 90.68}, "sites": [["Rb", "2a", 0, 0, 0], ["Rb", "4f", 0.25, 0.25, 0.5], ["Ta", "2d", 0, 0.5, 0.5], ["Cl", "4i", 0.1942, 0, 0.9858], ["F", "4i", 0.3924, 0, 0.3272], ["F", "8j", 0.0391, 0.3261, 0.2627]]}}, "notes_on_the_results": {"notes": ["No moments survive from a start with parallel spins.", "The band gap is direct, at Γ."]}, "run_times": {"relaxation_and_ground_state": ["The learned potential PET-MAD, first guess at the structure, which DFT may not use (12 atoms): 13 s on 4 vCPUs (AMD EPYC).", "r²SCAN single point, 3 runs (12 atoms): from 7 s (24 k-points) to 15 s (144 k-points) on 4 vCPUs (AMD EPYC), summing to 30 s.", "r²SCAN relaxation, 2 runs (12 atoms, 32 k-points): 6 s (2 steps) and 13 s (8 steps) on 4 vCPUs (AMD EPYC).", "r²SCAN single point with band energies (12 atoms, 32 k-points, bands at 78 k-points): 8 s on 16 vCPUs (Intel Xeon).", "r²SCAN single point with band energies (12 atoms, 32 k-points, bands at 5 k-points): 4 s on 4 vCPUs (AMD EPYC).", "r²SCAN+SOC single point with band energies, 2 runs (12 atoms, 24 k-points): 6 s (bands at 9 k-points) and 7 s (with a search for the band edges over many further k-points) on 16 vCPUs (AMD EPYC).", "Together these used 10 vCPU-minutes."]}}